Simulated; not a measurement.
{"formula": "CeGaSe2", "space_group": "P2_1/m", "property": "refractive index and optical absorption", "method": {"name": "r²SCAN by independent particles, moved to HSE06's gap, without excitons, local fields, phonons or spin–orbit coupling", "program": "dft", "known_error": "We have no test on magnets, and in our tests on 54 other crystals with direct gaps over 1.2 eV, it missed the refractive index measured below the gap by 3% on average."}, "notes": ["Spin–orbit coupling, which is left out, splits a partly filled f shell, and may change the gap and this spectrum markedly.", "The onsets share the error of HSE06's gap. We have no test on such magnets, and in our tests on 44 magnetic insulators of 3d metals HSE06 missed the measured gap by 0.7 eV on average.", "The remaining notes are on the crystal's structure and ground state.", "r²SCAN leaves the 4f electron of trivalent Ce at the Fermi level, which can make an insulator a metal. A partly filled 4f shell has several states in r²SCAN, and a calculation can end in one that is up to 0.1 eV per atom above the lowest.", "r²SCAN can choose the wrong magnetic order, or give one to a crystal that really has none."], "caution": "Some of these results are doubtful; see the notes after them.", "values": {"refractive_index_at_long_wavelengths": 2.97, "electronic_permittivity": 8.81, "refractive_index_at_589_nm": 3.27, "refractive_index_at_589_nm_by_polarisation": {"at 8° from c": 3.13, "nearly perpendicular to the bc plane": 3.23, "along b": 3.45}, "birefringence_at_long_wavelengths": 0.189, "birefringence_at_589_nm": 0.314, "abbe_number": null, "onset_of_direct_absorption_at_1_per_μm_eV": 2.31, "onset_above_band_gap_eV": 0.29, "onset_of_direct_absorption_at_10_per_μm_eV": 2.96, "direct_absorption_at_589_nm_per_μm": 0, "efficiency_of_an_ideal_solar_cell_0.5_μm_thick_by_direct_absorption_percent": 10.7}, "structure": {"cell": {"a": 5.903, "b": 4.287, "c": 8.257, "beta": 110.31}, "sites": [["Ce", "2e", 0.1461, 0.25, 0.2942], ["Ga", "2e", 0.2841, 0.25, 0.8105], ["Se", "2e", 0.7083, 0.25, 0.4237], ["Se", "2e", 0.7294, 0.25, 0.9274]], "relaxed_in": "r²SCAN", "starting_structure": "a calculated one from the Alexandria database"}, "ground_state": {"method": "r²SCAN", "program": "dft", "energy_above_hull_meV_per_atom": 63, "magnetic_order": "antiferromagnetic", "kind_of_order_is_decided_in_this_method": false}, "notes_on_the_results": {"notes": ["Every transition is moved up by 1.43 eV, which makes the least direct gap 2.28 eV, as in HSE06. The band gap in HSE06 is 2.02 eV, and without phonons nothing is absorbed between the two.", "The transition across r²SCAN's least direct gap is forbidden or nearly so: its Kane energy 2|p|²/m is under 0.01 eV. The first transition at that point whose mean Kane energy is 1 eV or more lies 1.38 eV higher.", "The polarisations' onsets lie close together: their spread, from where one reaches 1 per μm to where all do, is 0.04 eV.", "Up to 9 eV, the mean ε₂, smoothed by 0.1 eV, has peaks of 0.59 at 2.4 eV and 13 at 6.8 eV.", "The mean index rises by 0.1902 from 656 to 486 nm, for an Abbe number of 12.0, which doesn't count, since the crystal absorbs at or near those wavelengths.", "Sunlight (AM1.5G) offers 14.1 mA/cm² above the band gap of 2.02 eV, of which a film 500 nm thick on a mirror, with no reflection at its front, absorbs 6.8 by direct transitions. With only the radiative loss of a perfect absorber with that gap, a film's efficiency would be 10.7%. That is as uncertain as the absorption near the edge.", "The shift exceeds the gap that it corrects, so the strength of the absorption near the edge is uncertain. Where that absorption is strong, the index is uncertain too, even at long wavelengths. In a magnet one shift for all transitions is crude, and those within an ion's own shell, which colour many such crystals, are missing. Its magnetic order, with its orbitals, has less symmetry than the given structure, and so adds to any difference between polarisations. Domains, or warmth, would average that part out. r²SCAN misplaces the f levels of Ce, so the transitions from or to them are unreliable.", "The remaining notes are on the crystal's structure and ground state.", "The magnetic order is undecided, since the states that were compared may fill their orbitals differently.", "In its magnetic order, a distortion shifts atoms by up to 0.02 Å, which is averaged out in the structure that is given.", "Beside the open 4f shell of trivalent Ce, the gap in r²SCAN usually opens at the 4f levels, and one of this size was typically a third of HSE06's in our tests."]}, "run_times": {"this_property": ["HSE06 single point with band energies (16 atoms, 24 k-points, bands at 9 k-points, spin-polarised): 1.9 h on 16 vCPUs (Intel Xeon).", "r²SCAN single point with independent-particle optics, with its SCF unconverged (16 atoms, 140 k-points, 120 empty bands, spin-polarised): 2.7 min on 16 vCPUs (AMD EPYC).", "r²SCAN single point with independent-particle optics (16 atoms, 140 k-points, 120 empty bands, k·p interpolation between the k-points, spin-polarised): 46 min on 32 vCPUs (Intel Xeon).", "r²SCAN single point with independent-particle optics (16 atoms, 140 k-points, 1 k-point for the optics, 72 empty bands, spin-polarised): 2.2 min on 16 vCPUs (AMD EPYC).", "Together these used 56 vCPU-hours."]}}